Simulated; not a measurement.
{"formula": "GaAlSe2", "space_group": "I4/mcm", "property": "electric field gradients and quadrupole couplings", "method": {"name": "r²SCAN", "program": "dft", "known_error": "In our tests on 74 crystals, 83 quadrupole couplings of various elements lay typically 10% from the measured ones, and within 25% four times in five, though small ones can be far off."}, "notes": ["The gradients are for atoms at rest. Vzz is the tensor's principal value of largest size. A coupling is the size of eQVzz/h, for the isotope's tabulated quadrupole moment Q (Stone, IAEA, INDC(NDS)-0833, 2021)."], "caution": "Some of these results are doubtful; see the notes after them.", "values": {"sites": {"Ga": {"Vzz_1e21_V_per_m2": -0.67, "asymmetry": 0.0, "isotope": "69Ga", "quadrupole_coupling_size_MHz": 2.77, "highest_NQR_line_MHz": 1.39}, "Al": {"Vzz_1e21_V_per_m2": -0.63, "asymmetry": 0.0, "Vzz_axis": "along c", "isotope": "27Al", "quadrupole_coupling_size_MHz": 2.25, "highest_NQR_line_MHz": 0.674}, "Se": {"Vzz_1e21_V_per_m2": 6.34, "asymmetry": 0.93}}}, "structure": {"cell": {"a": 7.851, "c": 6.193}, "sites": [["Ga", "4a", 0, 0, 0.25], ["Al", "4b", 0, 0.5, 0.25], ["Se", "8h", 0.1656, 0.6656, 0]], "relaxed_in": "r²SCAN", "starting_structure": "a calculated one from the Alexandria database"}, "ground_state": {"method": "r²SCAN", "program": "dft", "energy_above_hull_meV_per_atom": 127, "magnetic_order": "none"}, "notes_on_the_results": {"notes": ["By Löwdin's projections, Al's p orbital along the axis of Vzz holds 0.54 electrons, and the two across it 0.56 each on average. These counts move charge from anions to cations, so they compare only between sites with like neighbours, and to about 0.03 electron. In our tests an imbalance of under 0.2 electron followed the gradient poorly.", "Where the asymmetry is near 1, Vzz's sign and axis say little.", "The remaining notes are on the crystal's structure and ground state.", "In r²SCAN, a gap as narrow as this crystal's is often half the real one, or less."]}, "run_times": {"this_property": ["r²SCAN single point with electric field gradients (8 atoms, 192 k-points): 7 s on 4 vCPUs (AMD EPYC).", "r²SCAN single point (8 atoms, 192 k-points): 11 s on 4 vCPUs (AMD EPYC).", "Together these used 72 vCPU-seconds."]}}